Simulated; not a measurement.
{"formula": "SnGeO3", "space_group": "R-3", "property": "electric field gradients and quadrupole couplings", "method": {"name": "r²SCAN+rVV10", "program": "dft", "known_error": "In our tests on 74 crystals, 83 quadrupole couplings of various elements lay typically 10% from the measured ones, and within 25% four times in five, though small ones can be far off."}, "notes": ["The gradients are for atoms at rest. Vzz is the tensor's principal value of largest size. A coupling is the size of eQVzz/h, for the isotope's tabulated quadrupole moment Q (Stone, IAEA, INDC(NDS)-0833, 2021).", "Spin–orbit coupling is left out, which can move the gradients at and beside Sn. In our tests it moved some heavy elements' by next to nothing, and Bi's in Bi₂Se₃ by over half.", "The remaining notes are on the crystal's structure and ground state.", "The gap in r²SCAN+rVV10 is typically 20 to 30% too narrow, by our tests."], "caution": "The crystal's structure or ground state is in some doubt; see the notes after the results.", "values": {"sites": {"Sn": {"Vzz_1e21_V_per_m2": -24.1, "asymmetry": 0.0}, "Ge": {"Vzz_1e21_V_per_m2": 1.63, "asymmetry": 0.0, "isotope": "73Ge", "quadrupole_coupling_size_MHz": 7.71, "highest_NQR_line_MHz": 1.28}, "O": {"Vzz_1e21_V_per_m2": -9.33, "asymmetry": 0.1, "Vzz_axis": "at 82° to its shortest bond (to Ge)", "isotope": "17O", "quadrupole_coupling_size_MHz": 5.77, "highest_NQR_line_MHz": 1.73}}}, "structure": {"cell": {"a": 4.924, "c": 20.86}, "sites": [["Sn", "6c", 0, 0, 0.1055], ["Ge", "6c", 0, 0, 0.3332], ["O", "18f", 0.0005, 0.3638, 0.0499]], "relaxed_in": "r²SCAN+rVV10", "starting_structure": "a calculated one from the Open Quantum Materials Database"}, "ground_state": {"method": "r²SCAN+rVV10", "program": "dft", "energy_above_hull_meV_per_atom": 22, "magnetic_order": "none"}, "notes_on_the_results": {"notes": ["By Löwdin's projections, O's p orbital along the axis of Vzz holds 1.85 electrons, and the two across it 1.60 each on average. These counts move charge from anions to cations, so they compare only between sites with like neighbours, and to about 0.03 electron. They can explain a change of tens of percent in a gradient, but no smaller one.", "The remaining notes are on the crystal's structure and ground state.", "Only estimates put some other structures of this formula higher, so one may still be lower. They rest partly on a stored DFT result in the DFT code's r²SCAN, shifted by a fit to the scale of the DFT code's r²SCAN+rVV10, and partly on structures that a learned potential relaxed, and DFT didn't."]}, "run_times": {"this_property": ["r²SCAN+rVV10 single point with electric field gradients (10 atoms, 320 k-points): 23 s on 4 vCPUs (Intel Xeon).", "r²SCAN+rVV10 single point (10 atoms, 320 k-points): 28 s on 4 vCPUs (Intel Xeon).", "Together these used 3.4 vCPU-minutes."]}}